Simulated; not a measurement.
{"formula": "VPt12Ga3", "space_group": "P4/mmm", "property": "relaxed structure and formation energy", "method": {"name": "r²SCAN", "program": "our DFT code", "known_error": "On magnetic metals in our tests, it missed measured formation enthalpies by 0.08 eV per atom and volumes by 2% on average. Its competing phases and elements may have used any of our builds. Put on one zero, their energies agreed within 0.13 meV per atom in nine of ten, but about one magnetic run in fifty ended in another state."}, "notes": ["A learned potential took the relaxation's first steps, and DFT finished it. No distortion of lower symmetry was looked for, except any that an order of spins or orbitals brings, so the crystal may be unstable against one.", "The values with spin–orbit coupling rest on a further run, with no atom moved and the spins started along c. All the others leave it out. In our tests on six compounds, our DFT code and VASP differed by 0.01 eV per atom on average in the coupling's effect on the formation energy.", "The hull is built from a list of measured and predicted phases of these elements, in the same method. Most of those were relaxed by a learned potential and then loosely by DFT, which in a few left the potential's cell as it was.", "In our tests the cohesive energies of 22 transition metals missed by 0.4 eV per atom on average, and a compound carries its elements' errors in proportion.", "The states at the Fermi level are averaged over about 0.1 eV.", "A label such as Pt1 counts that element's sites, in the structure's order.", "The formation energy is relative to bcc V, fcc Pt and α-Ga.", "Our list of phases has no other structure of this formula, so none was compared.", "r²SCAN can give a metal moments that are too large, or that the real one lacks, and can choose the wrong order."], "caution": "Some of these results are doubtful; see the notes after them.", "structure": {"cell": {"a": 3.906, "c": 15.613}, "sites": [["V", "1a", 0, 0, 0], ["Pt", "1c", 0.5, 0.5, 0], ["Pt", "1d", 0.5, 0.5, 0.5], ["Pt", "2h", 0.5, 0.5, 0.2481], ["Pt", "4i", 0, 0.5, 0.122], ["Pt", "4i", 0, 0.5, 0.3746], ["Ga", "1b", 0, 0, 0.5], ["Ga", "2g", 0, 0, 0.2536]], "relaxed_in": "r²SCAN", "before_relaxation": {"source": "a calculated one from the Alexandria database", "space_group": "P4/mmm", "cell": {"a": 3.941, "c": 15.734}, "sites": [["V", "1a", 0, 0, 0], ["Pt", "1c", 0.5, 0.5, 0], ["Pt", "1d", 0.5, 0.5, 0.5], ["Pt", "2h", 0.5, 0.5, 0.2471], ["Pt", "4i", 0, 0.5, 0.1205], ["Pt", "4i", 0, 0.5, 0.3744], ["Ga", "1b", 0, 0, 0.5], ["Ga", "2g", 0, 0, 0.2541]]}}, "values": {"formation_energy_eV_per_atom": -0.494, "energy_above_hull_meV_per_atom": 4, "cohesive_energy_eV_per_atom": 5.58, "band_gap_eV": 0.0, "states_at_fermi_level_per_eV_per_atom": 0.66, "unenhanced_sommerfeld_coefficient_mJ_per_K2_per_mol_of_atoms": 1.57, "density_g_per_cm3": 18.13, "volume_Å3_per_atom": 14.89, "magnetic_order": "antiferromagnetic", "kind_of_order_is_decided_in_this_method": false, "net_moment_μB_per_formula_unit": 0.0, "formation_energy_with_spin_orbit_eV_per_atom": -0.468, "band_gap_with_spin_orbit_eV": 0.0, "states_at_fermi_level_with_spin_orbit_per_eV_per_atom": 0.6, "dimensions_of_bonding": 3, "is_polar": false, "nearest_neighbours_Å": {"Pt–Ga": 2.72, "Pt–Pt": 2.73, "V–Pt": 2.73}, "neighbours": {"V": "12 Pt (8 at 2.73 and 4 at 2.76 Å) [cuboctahedron]", "Pt1": "8 Pt at 2.73 Å and 4 V at 2.76 Å [cuboctahedron]", "Pt2, Pt3 and Pt5": "4 Ga at 2.72 to 2.77 Å and 8 Pt at 2.76 to 2.78 Å [cuboctahedron]", "Pt4": "2 V at 2.73 Å, 8 Pt (2 at 2.73, 4 at 2.76 and 2 at 2.77 Å) and 2 Ga at 2.83 Å [cuboctahedron]", "Ga1 and Ga2": "12 Pt at 2.72 to 2.83 Å [cuboctahedron]"}, "shortest_distances_of_other_pairs_Å": {"Ga–Ga": 3.85, "V–V": 3.91, "V–Ga": 3.96}, "lowest_mixture_of_other_formulas": [{"formula": "Pt3Ga", "space_group": "P4/mbm", "share_of_atoms": 0.5, "formation_energy_eV_per_atom": -0.48, "structure_is_from": "the Materials Project"}, {"formula": "VPt6Ga", "space_group": "P4/mmm", "share_of_atoms": 0.5, "formation_energy_eV_per_atom": -0.516, "structure_is_by_analogy": true}], "energy_above_that_mixture_meV_per_atom": 4}, "notes_on_the_results": {"notes": ["The relaxed crystal is itself among the listed phases, one from Alexandria.", "The magnetic order is undecided, since the lowest states are too close to rank with confidence."]}, "run_times": {"relaxation_and_ground_state": ["The learned potential PET-OMat, first guess at the structure, which DFT may not use (16 atoms): 9 s on 4 vCPUs (Intel Xeon).", "Our DFT code, r²SCAN single point, 4 runs (16 atoms): from 10 s (243 k-points, light settings) to 34 s (200 k-points, spin-polarised, light settings) on 4 vCPUs, summing to 1.8 min.", "Our DFT code, r²SCAN single point, 11 runs (spin-polarised): from 10 s (16 atoms, 243 k-points, light settings) to 88 s (16 atoms, 864 k-points) on 16 vCPUs, summing to 6.8 min.", "Our DFT code, r²SCAN relaxation (16 atoms, 196 k-points, spin-polarised, 5 steps): 36 s on 16 vCPUs (Intel Xeon).", "Our DFT code, r²SCAN single point with band energies (32 atoms, 576 k-points, bands at 77 k-points, spin-polarised): 85 s on 16 vCPUs (AMD EPYC).", "Our DFT code, r²SCAN single point with density of states (32 atoms, 64 k-points, 512-point k-mesh for the density of states, spin-polarised): 42 s on 16 vCPUs (AMD EPYC).", "Our DFT code, r²SCAN+SOC single point with density of states (32 atoms, 64 k-points, 512-point k-mesh for the density of states): 6.6 min on 16 vCPUs (Intel Xeon).", "Together these used 4.4 vCPU-hours."]}}